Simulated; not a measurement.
{"formula": "Li2Dy2HfS6", "space_group": "C2/m", "property": "effective masses", "method": {"name": "r²SCAN without spin–orbit coupling or phonons, as the bare bands' conductivity masses, averaged over each edge's carriers at 300 K", "program": "Our DFT code and BoltzTraP2 26.3.1", "known_error": "We have no test with 4f electrons in the core, and in our tests against HSE06 with spin–orbit coupling, r²SCAN's mean masses were 8% off for the electrons of 12 semiconductors and 13% off for the holes of nine, which were mostly too light."}, "notes": ["A carrier's mass is the harmonic mean over directions.", "The distance to the next band is the least at one k-point, among the states within 0.1 eV of the edge.", "Real 4f levels, which are left out, can lie within the gap, and then take the place of a band edge.", "Coordinates of k are in the reciprocal axes of the conventional cell.", "The remaining notes are on the crystal's structure and ground state.", "Dy is calculated as trivalent, with its 4f electrons held in the core, so their moment and levels are left out. Its PAW file is pslibrary's, regenerated with an added f projector that was set by agreement with VASP.", "The gap in r²SCAN is usually too narrow, but the 4f levels that are left out, above all Pr's and Tb's, can really lie inside a wide gap, and make the real one narrower still.", "The ground state's values with spin–orbit coupling are our DFT code's without it, plus the changes that VASP finds in r²SCAN, since our DFT code can't add it with our PAW files that hold 4f electrons in the core."], "values": {"electron_mass_mₑ": 0.57, "electron_masses_by_direction_mₑ": {"along b": 0.49, "at 4° from a": 0.53, "at 4° from the normal to the ab plane": 0.76}, "electron_density_of_states_mass_mₑ": 1.2, "effective_density_of_conduction_states_at_300_K_per_cm3": 3.4e+19, "conduction_bottom_at": "zone-boundary point k = (0, 1, 0)", "distance_to_the_next_conduction_band_eV": 0.37, "hole_mass_mₑ": 1.0, "hole_masses_by_direction_mₑ": {"at 5° from the normal to the ab plane": 0.5, "along b": 2.0, "at 5° from a": 2.0}, "hole_density_of_states_mass_mₑ": 2.7, "effective_density_of_valence_states_at_300_K_per_cm3": 1.1e+20, "valence_top_at": "near k = (0.23, 0.03, −0.06)", "distance_to_the_next_valence_band_eV": 0.01}, "structure": {"cell": {"a": 6.69, "b": 11.508, "c": 6.491, "beta": 108.31}, "sites": [["Li", "4g", 0, 0.155, 0], ["Dy", "4h", 0, 0.3341, 0.5], ["Hf", "2c", 0, 0, 0.5], ["S", "4i", 0.2364, 0, 0.2601], ["S", "8j", 0.2294, 0.1595, 0.7393]], "relaxed_in": "r²SCAN", "starting_structure": "a calculated one from the Alexandria database"}, "ground_state": {"method": "r²SCAN", "program": "our DFT code", "energy_above_hull_meV_per_atom": 17, "magnetic_order_without_4f_moments": "none"}, "run_times": {"this_property": ["Our DFT code, r²SCAN single point with band energies, 3 runs (11 atoms, 36 k-points): from 9 s (bands at 1 k-point) to 18 s (bands at 75 k-points) on 4 vCPUs (Intel Xeon), summing to 42 s.", "Our DFT code, r²SCAN single point with band energies, 4 runs (11 atoms, 36 k-points): from 11 s (bands at 320 k-points) to 15 s (bands at 299 k-points) on 16 vCPUs, summing to 52 s.", "BoltzTraP2, band interpolation and Boltzmann transport (11 atoms, 5 bands, 634 irreducible k-points): 40 s on 4 vCPUs (AMD EPYC).", "Together these used 19 vCPU-minutes."]}}